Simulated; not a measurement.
{"material": "Fm-3m Pd(111) on Fd-3m LuIr₂(111)", "family": "joints between two conductors", "design": {"substrate": "LuIr2", "film": "Pd", "fit": 1}, "method": "One abrupt interface between two stoichiometric slabs in vacuum, at 0 K, with the film strained to the substrate. Indices are on the axes of each space group's standard setting. Each crystal was relaxed beforehand in r²SCAN+rVV10 in VASP. The learned potential PET-MAD ranked its faces and endings, and with D3 chose the arrangement, and but for magnetic metals and some other magnets set the film's thinning and inner displacements and each slab's far face, which DFT holds as they are. r²SCAN+rVV10 in our DFT code (PAW, 480 eV, dipole correction) relaxed up to 6 Å on each side of the interface, and the same atoms of each slab alone, for up to three pairs of endings. The values are those of the pair with the highest work of separation less the cost of its two cuts, which is the potential's less what the bare slabs gain in DFT.", "check_against_measurements": {"summary": "The works were compared with published values for 30 pairs. The 6 pairs of solid elements, whose values rest on estimated surface energies, were 0.27 J/m² off (root mean square), but the 24 of a metal on a carbide, nitride or boride, mostly measured as liquid drops and then raised by 28% (the median by which the solid metals' calculated surface energies exceed their liquids' measured surface tensions), were 1.3 J/m² too high on average, and their differences hardly beat predicting none (1.15 against 1.26 J/m²). The work functions of 41 faces, nearly all of elements, were 0.31 eV off, and 0.11 eV too low on average. Works between other compounds, and the distance, are unchecked. About a fifth of the library was added after this comparison: most of its magnets, ordered alloys and semimetals, every crystal of over 24 atoms, and those with Pr, Nd or a noble gas.", "properties": {"work of separation": {"bar": "missed, with an error in a change of 1.18 J/m², against a bar of 0.45 and 1.44 for predicting no change", "least_change_taken_as_resolved": "1.45 J/m²"}, "contact potential": {"bar": "missed, with an error in a change of 0.41 eV, against a bar of 0.30 and 0.82 for predicting no change", "least_change_taken_as_resolved": "0.45 eV"}}}, "known_limit": "Where our DFT code holds a lanthanide's 4f shell in the core, it uses pslibrary's PAW files with an added f projector. That projector was set by agreement with VASP, so a repeat in VASP isn't wholly independent.", "warnings": ["The 4f electrons of Lu are held in the core, as for a trivalent atom, by pslibrary's PAW files with an added f projector that was set by agreement with VASP.", "Nothing tests how far the two crystals would react in time, or whether this interface could be grown. Other faces, endings or oxygen contents can give very different values."], "substrate": {"formula": "LuIr2", "space_group": "Fd-3m", "lattice_lengths_A": [7.431, 7.431, 7.431], "face": "(111)", "cells_in_the_ending": 1, "outer_planes_before_relaxing": "Lu, Ir at 0.5 Å, Lu at 1.1 Å, Ir₃ at 2.7 Å", "on_the_relaxed_bare_face": "each element's outermost atom lies at a depth of 0.0 Å for Lu and 0.4 Å for Ir", "bare_work_function_eV": 4.04}, "film": {"formula": "Pd", "space_group": "Fm-3m", "lattice_lengths_A": [3.897, 3.897, 3.897], "face": "(111)", "cells_in_the_ending": 1, "outer_planes_before_relaxing": "Pd, Pd at 2.3 Å", "note": "The lattice lengths are the unstrained crystal's, and the bare levels the strained film's.", "bare_work_function_eV": 5.41}, "fit": "4 cells of Pd(111) on 1 of LuIr₂(111), with [01-1] along [10-1], in 23.9 Å² and 42 atoms; the film is strained by −4.7% and −4.7% in the plane and +4.9% along its normal", "values": {"work_of_separation_J_per_m2": 4.59, "shortest_distance_across_A": 2.5, "contact_potential_eV": 1.38}, "standard_errors": {}, "definitions": {"work_of_separation_J_per_m2": "The energy to part the interface into two relaxed slabs, with the film still strained.", "shortest_distance_across_A": "The shortest distance between an atom of the substrate and one of the film.", "contact_potential_eV": "The film's work function less the substrate's, on the bare faces that join."}, "search": ["the learned potential PET-MAD, with D3's dispersion, relaxed 48 placings of 3 pairs of endings, and has a work of separation of 4.71 J/m² for this one", "LuIr₂ ends, before relaxing and in one cell of its face, in Lu, Ir at 0.5 Å, Lu at 1.1 Å, Ir₃ at 2.7 Å"], "other_endings": ["in the same DFT with LuIr₂ ending in Ir₃, Lu at 1.6 Å, Ir at 2.1 Å, Lu at 2.7 Å, which ranks 0.73 J/m² behind: contact potential −0.10 eV and work of separation 3.85 J/m², with a bare work function of 5.51 eV for LuIr₂ and Pd–Ir nearest across (its joined cell's furthest atom, of Lu, moved 0.31 Å)", "in the same DFT with LuIr₂ ending in Lu, Ir₃ at 1.6 Å, which ranks 1.05 J/m² behind: contact potential +2.93 eV and work of separation 3.59 J/m², with a bare work function of 2.48 eV for LuIr₂ and Pd–Lu nearest across (its joined cell's furthest atom, of Pd, moved 2.29 Å; less sure, for a rearranged joined cell)"], "bonding": "shortest distance across 2.50 Å (Pd–Lu, the film's atom first); contacts within 1.17 times their covalent radii and 0.7 Å of both atoms' shortest: Pd–Lu 41.8 per nm² at 2.50–3.19 Å, Pd–Ir 12.5 per nm² at 2.65 Å", "structure": {"cell_A": [[5.254, 0.0, 0.0], [-2.627, 4.55, 0.0], [0.0, 0.0, 38.4]], "symbols": "Ir Ir Ir Lu Ir Lu Ir Ir Ir Lu Ir Lu Ir Ir Ir Lu Ir Lu Pd Pd Pd Pd Pd Pd Pd Pd Pd Pd Pd Pd Pd Pd Pd Pd Pd Pd Pd Pd Pd Pd Pd Pd", "substrate_atoms": 18, "positions_from_the_learned_potential_A": [[3.97, 0.74, 6.75], [1.3, 0.74, 6.76], [2.63, 3.05, 6.75], [0.0, 3.03, 8.0], [2.63, 1.52, 8.84], [-2.62, 4.55, 9.3], [1.31, 2.28, 10.94], [-1.3, 2.28, 10.93], [0.01, 4.54, 10.93], [0.0, 0.0, 12.54], [-0.0, 3.03, 13.09], [2.63, 1.52, 13.59], [-1.31, 3.8, 15.23], [1.33, 3.8, 15.22], [0.0, 1.51, 15.22], [2.63, 1.51, 16.82], [2.63, 4.55, 17.39], [-0.0, 3.03, 17.75], [-1.29, 2.31, 31.65], [-1.29, 3.83, 29.29], [1.34, 0.8, 26.95], [-1.3, 2.3, 24.61], [-1.33, 3.83, 22.33], [2.6, 3.02, 19.54], [2.65, 0.04, 31.65], [2.65, 1.55, 29.29], [2.65, 3.07, 26.95], [2.65, 0.04, 24.59], [2.64, 1.54, 21.96], [1.29, 0.76, 19.57], [1.34, 2.31, 31.65], [1.34, 3.83, 29.29], [3.96, 0.8, 26.95], [1.34, 2.3, 24.6], [1.35, 3.82, 22.3], [-0.03, 3.02, 20.27], [0.03, 0.04, 31.65], [0.03, 1.55, 29.29], [0.02, 3.07, 26.95], [0.02, 0.03, 24.65], [0.01, 1.51, 22.34], [3.9, 0.75, 19.53]], "relaxed_positions_A": [[3.97, 0.74, 6.75], [1.3, 0.74, 6.76], [2.63, 3.05, 6.75], [0.0, 3.03, 8.0], [2.63, 1.52, 8.84], [-2.62, 4.55, 9.3], [1.31, 2.28, 10.94], [-1.3, 2.28, 10.93], [0.01, 4.54, 10.93], [0.0, 0.0, 12.54], [-0.0, 3.04, 13.12], [2.62, 1.52, 13.58], [-1.33, 3.8, 15.25], [1.31, 3.81, 15.25], [-0.01, 1.51, 15.24], [2.61, 1.53, 16.85], [2.63, 4.56, 17.4], [-0.01, 3.04, 17.8], [-1.31, 2.31, 31.74], [-1.31, 3.82, 29.37], [1.31, 0.79, 27.04], [-1.3, 2.28, 24.68], [-1.3, 3.81, 22.43], [2.58, 3.04, 19.56], [2.63, 0.03, 31.74], [2.63, 1.54, 29.37], [2.62, 3.06, 27.04], [2.65, 0.02, 24.67], [2.67, 1.51, 21.96], [1.28, 0.78, 19.59], [1.31, 2.31, 31.74], [1.32, 3.82, 29.37], [3.94, 0.79, 27.04], [1.35, 2.28, 24.66], [1.37, 3.8, 22.36], [-0.05, 3.05, 20.3], [0.0, 0.03, 31.74], [0.0, 1.54, 29.37], [-0.0, 3.06, 27.04], [0.02, 0.01, 24.73], [0.04, 1.49, 22.38], [3.89, 0.77, 19.53]], "largest_force_eV_per_A": 0.014}, "run_times": ["structure search with the learned potential PET-MAD and D3 (42 atoms): 108 s on 16 vCPUs (AMD EPYC).", "r²SCAN+rVV10 relaxation of a slab in our DFT code, 6 runs (18 to 42 atoms): 54 to 565 s each on 16 vCPUs (AMD EPYC, Intel Xeon).", "r²SCAN+rVV10 single point of a slab in our DFT code, 6 runs (18 to 42 atoms): 36 to 549 s each on 16 vCPUs (AMD EPYC, Intel Xeon).", "r²SCAN+rVV10 relaxation of a slab in our DFT code (24 atoms): 66 s on 16 vCPUs (Intel Xeon).", "r²SCAN+rVV10 single point of a slab in our DFT code (24 atoms): 59 s on 16 vCPUs (Intel Xeon)."]}